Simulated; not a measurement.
{"formula": "ThZn3Ga", "space_group": "I4mm", "property": "Bader charges", "method": {"name": "r²SCAN, with Bader's analysis of the density", "program": "our DFT code", "known_error": "In our tests on over 100 crystals, our DFT code's and VASP's mean charges of an element differed by 0.01 e in the median, and by about 0.3 e at most, in perchlorates, where our DFT code's match a calculation with all the electrons."}, "notes": ["Sites are numbered by element in the order of the structure's list, and are given only where an element's atoms differ by 0.05 e or more.", "A Bader charge is not an oxidation state: in a salt it's usually smaller, and in an alloy it also counts how the atoms share the space.", "Our own script averages the atoms' charges, and gives any maximum of the density on a bond between two like atoms of a non-metal or metalloid to those atoms.", "Electrons between the atoms, as in an electride, count as an atom's unless the density has a maximum there.", "The values leave out spin–orbit coupling."], "values": {"mean_charges_e": {"Th": 1.68, "Zn": -0.34, "Ga": -0.65}, "charges_of_unlike_sites_e": {"Zn1": -0.49, "Zn2": -0.27}, "mean_basin_volumes_Å3": {"Th": 24.0, "Zn": 16.6, "Ga": 19.0}}, "structure": {"cell": {"a": 4.213, "c": 10.461}, "sites": [["Th", "2a", 0, 0, 0], ["Zn", "2a", 0, 0, 0.3797], ["Zn", "4b", 0, 0.5, 0.2512], ["Ga", "2a", 0, 0, 0.614]], "relaxed_in": "r²SCAN", "starting_structure": "a calculated one from the Alexandria database"}, "ground_state": {"method": "r²SCAN", "program": "our DFT code", "energy_above_hull_meV_per_atom": 0, "magnetic_order": "none"}, "run_times": {"this_property": ["Our DFT code, r²SCAN single point with Bader charges (5 atoms, 972 k-points): 29 s on 4 vCPUs (Intel Xeon)."]}}